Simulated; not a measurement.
{"formula": "LuTa7O19", "space_group": "P-6c2", "property": "elastic stiffness", "method": {"name": "r²SCAN, from the stresses under strains of about 1% with the atoms relaxed, at 0 K", "program": "dft", "known_error": "In our tests of r²SCAN on semiconductors and insulators without moments, the bulk modulus was typically 6% from the measured one (167 crystals), and the shear modulus 4%, mostly too high (57)."}, "notes": ["The constants are the independent ones, in Voigt's notation, with x along a and y in the plane of a and b.", "The first three moduli are a polycrystal's, as Hill's means of Reuss's and Voigt's bounds, and they give the sound speeds and the Debye temperature. The hydrostatic bulk modulus is a single crystal's, in the limit of zero pressure. The minimum conductivity is Cahill's estimate of what vibrations alone would carry in the same solid fully disordered, at high temperature, and isn't the crystal's.", "An elastically stable crystal can still have unstable vibrations.", "The values leave out spin–orbit coupling.", "The remaining notes are on the crystal's structure and ground state.", "In a wide-gap oxide of Ti, V, Nb, Ta, Mo or W, the gap in r²SCAN is typically 0 to 15% below the measured edge of absorption, by our tests.", "With spin–orbit coupling a gap in r²SCAN is usually too narrow, so it needn't be nearer the real one than the gap without."], "caution": "Some of these results are doubtful; see the notes after them.", "values": {"bulk_modulus_GPa": 202, "shear_modulus_GPa": 59.6, "young_modulus_GPa": 163, "poisson_ratio": 0.37, "elastically_stable": true, "elastic_constants_GPa": {"C11": 293, "C12": 236, "C13": 97.6, "C33": 375, "C44": 74.9}, "density_g_per_cm3": 8.75, "hydrostatic_bulk_modulus_GPa": 202, "bulk_modulus_bounds_GPa": [202, 203], "shear_modulus_bounds_GPa": [48.2, 71.0], "universal_anisotropy_index": 2.4, "bulk_over_shear_modulus": 3.4, "young_moduli_along_x_y_z_GPa": [102, 102, 339], "linear_compressibilities_along_x_y_z_per_TPa": [1.55, 1.55, 1.86], "longitudinal_sound_speed_km_per_s": 5.67, "transverse_sound_speed_km_per_s": 2.61, "mean_sound_speed_km_per_s": 2.94, "debye_temperature_K": 379, "minimum_lattice_thermal_conductivity_W_per_m_K": 1.1}, "structure": {"cell": {"a": 6.202, "c": 19.881}, "sites": [["Lu", "2a", 0, 0, 0], ["Ta", "2c", "1/3", "2/3", 0], ["Ta", "12l", 0.0268, 0.333, 0.1556], ["O", "4g", 0, 0, 0.1314], ["O", "4h", "1/3", "2/3", 0.1654], ["O", "6k", 0.0457, 0.2909, 0.25], ["O", "12l", 0.0963, 0.3742, 0.0554], ["O", "12l", 0.4206, 0.0869, 0.6531]], "relaxed_in": "r²SCAN", "starting_structure": "a calculated one from the Materials Project"}, "ground_state": {"method": "r²SCAN", "program": "dft", "energy_above_hull_meV_per_atom": 5, "magnetic_order": "none"}, "notes_on_the_results": {"notes": ["The crystal is so anisotropic that its polycrystal's shear modulus, and what follows from that, is only a rough guide.", "The remaining notes are on the crystal's structure and ground state.", "The ground state's band edges weren't searched for again with spin–orbit coupling, so its gap with that may be too wide."]}, "run_times": {"this_property": ["r²SCAN relaxation in a fixed cell for the elastic constants, 3 runs (54 atoms, 50 k-points): from 92 s (3 steps) to 2.7 min (5 steps) on 4 vCPUs, summing to 6.6 min.", "r²SCAN relaxation in a fixed cell for the elastic constants, 2 runs (54 atoms, 50 k-points, 6 steps): 1.9 to 2.0 min each on 16 vCPUs (AMD EPYC).", "Together these used 89 vCPU-minutes."]}}